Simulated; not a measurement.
{"material": "C2/m Sr₂Ru₃O₁₀(100) on Pnma ZrPtGe(001)", "family": "joints between two conductors", "design": {"substrate": "ZrPtGe", "film": "Sr2Ru3O10", "fit": 1}, "method": "One abrupt interface between two stoichiometric slabs in vacuum, at 0 K, with the film strained to the substrate. Indices are on the axes of each space group's standard setting. Each crystal was relaxed beforehand in r²SCAN+rVV10 in VASP. The learned potential PET-MAD ranked its faces and endings, and with D3 chose the arrangement, and but for magnetic metals and some other magnets set the film's thinning and inner displacements and each slab's far face, which DFT holds as they are. r²SCAN+rVV10 in our DFT code (PAW, 480 eV, dipole correction) relaxed up to 6 Å on each side of the interface, and the same atoms of each slab alone, for up to three pairs of endings. The values are those of the pair with the highest work of separation less the cost of its two cuts, which is the potential's less what the bare slabs gain in DFT.", "check_against_measurements": {"summary": "The works were compared with published values for 30 pairs. The 6 pairs of solid elements, whose values rest on estimated surface energies, were 0.27 J/m² off (root mean square), but the 24 of a metal on a carbide, nitride or boride, mostly measured as liquid drops and then raised by 28% (the median by which the solid metals' calculated surface energies exceed their liquids' measured surface tensions), were 1.3 J/m² too high on average, and their differences hardly beat predicting none (1.15 against 1.26 J/m²). The work functions of 41 faces, nearly all of elements, were 0.31 eV off, and 0.11 eV too low on average. Works between other compounds, and the distance, are unchecked. About a fifth of the library was added after this comparison: most of its magnets, ordered alloys and semimetals, every crystal of over 24 atoms, and those with Pr, Nd or a noble gas.", "properties": {"work of separation": {"bar": "missed, with an error in a change of 1.18 J/m², against a bar of 0.45 and 1.44 for predicting no change", "least_change_taken_as_resolved": "1.45 J/m²"}, "contact potential": {"bar": "missed, with an error in a change of 0.41 eV, against a bar of 0.30 and 0.82 for predicting no change", "least_change_taken_as_resolved": "0.45 eV"}}}, "warnings": ["Nothing tests how far the two crystals would react in time, or whether this interface could be grown. Other faces, endings or oxygen contents can give very different values."], "caution": "Some of these results are doubtful; see the notes after them.", "substrate": {"formula": "ZrPtGe", "space_group": "Pnma", "lattice_lengths_A": [6.677, 3.977, 7.685], "face": "(001)", "cells_in_the_ending": 1, "outer_planes_before_relaxing": "Ge, Zr at 0.5 Å, Zr at 1.5 Å, Ge at 2.0 Å", "on_the_relaxed_bare_face": "each element's outermost atom lies at a depth of 0.0 Å for Ge, 0.6 Å for Zr and 2.5 Å for Pt", "bare_work_function_eV": 4.0}, "film": {"formula": "Sr2Ru3O10", "space_group": "C2/m", "lattice_lengths_A": [11.014, 5.528, 6.541], "face": "(100)", "cells_in_the_ending": 1, "outer_planes_before_relaxing": "SrO, O₂ at 0.5 Å, Ru₃O₄ at 1.9 Å", "on_the_relaxed_bare_face": "each element's outermost atom lies at a depth of 0.0 Å for O, 0.1 Å for Sr and 1.7 Å for Ru", "note": "The lattice lengths are the unstrained crystal's, and the bare levels the strained film's.", "bare_work_function_eV": 4.17}, "fit": "3 cells of Sr₂Ru₃O₁₀(100) on 4 of ZrPtGe(001), with [001] along [100], in 106.2 Å² and 207 atoms; the film is strained by +2.1% and −4.1% in the plane and +1.6% along its normal", "values": {"work_of_separation_J_per_m2": 3.18, "shortest_distance_across_A": 1.98, "contact_potential_eV": 0.17}, "standard_errors": {}, "definitions": {"work_of_separation_J_per_m2": "The energy to part the interface into two relaxed slabs, with the film still strained.", "shortest_distance_across_A": "The shortest distance between an atom of the substrate and one of the film.", "contact_potential_eV": "The film's work function less the substrate's, on the bare faces that join."}, "search": ["the learned potential PET-MAD, with D3's dispersion, relaxed 48 placings of 3 pairs of endings, and has a work of separation of 3.49 J/m² for this one", "ZrPtGe ends, before relaxing and in one cell of its face, in Ge, Zr at 0.5 Å, Zr at 1.5 Å, Ge at 2.0 Å", "Sr₂Ru₃O₁₀ ends, before relaxing and in one cell of its face, in SrO, O₂ at 0.5 Å, Ru₃O₄ at 1.9 Å"], "other_endings": ["in the same DFT with ZrPtGe ending in Pt, Ge at 0.4 Å, Zr at 0.9 Å, Zr at 1.9 Å, which ranks 0.79 J/m² behind: contact potential −0.34 eV and work of separation 2.35 J/m², with a bare work function of 4.52 eV for ZrPtGe and O–Ge nearest across (its joined cell's furthest atom, of O, moved 2.98 Å; less sure, for a rearranged joined cell and the start of a reaction or of mixing)"], "bonding": "shortest distance across 1.98 Å (O–Zr, the film's atom first); contacts within 1.17 times their covalent radii and 0.7 Å of both atoms' shortest: O–Zr 11.3 per nm² at 1.98–2.07 Å, Sr–Ge 3.8 per nm² at 3.07–3.23 Å, Sr–Zr 0.9 per nm² at 3.60 Å", "structure": {"cell_A": [[0.0, 6.677, 0.0], [-15.91, 0.0, 0.0], [0.0, 0.0, 40.32]], "symbols": "Pt Pt Ge Zr Zr Ge Pt Pt Ge Zr Zr Ge Pt Pt Ge Zr Zr Ge Pt Pt Ge Zr Zr Ge Pt Pt Ge Zr Zr Ge Pt Pt Ge Zr Zr Ge Pt Pt Ge Zr Zr Ge Pt Pt Ge Zr Zr Ge Pt Pt Ge Zr Zr Ge Pt Pt Ge Zr Zr Ge Pt Pt Ge Zr Zr Ge Pt Pt Ge Zr Zr Ge Sr O O O O O Ru Ru Ru O O O O O Sr Sr O O O O O Ru Ru Ru O O O O O Sr Sr O O O O O Ru Ru Ru O O O O O Sr Sr O O O O O Ru Ru Ru O O O O O Sr Sr O O O O O Ru Ru Ru O O O O O Sr Sr O O O O O Ru Ru Ru O O O O O Sr Sr O O O O O Ru Ru Ru O O O O O Sr Sr O O O O O Ru Ru Ru O O O O O Sr Sr O O O O O Ru Ru Ru O O O O O Sr", "substrate_atoms": 72, "positions_from_the_learned_potential_A": [[-8.95, 0.66, 6.66], [-10.94, 5.58, 7.46], [-10.94, 1.85, 7.26], [-8.95, 3.59, 8.04], [-8.95, 0.11, 9.19], [-10.94, 4.82, 9.77], [-10.93, 2.22, 9.9], [-8.95, 4.27, 11.1], [-8.95, 1.73, 11.48], [-10.97, 6.52, 11.94], [-10.96, 3.11, 13.04], [-8.96, 5.02, 13.47], [-8.95, 0.98, 13.85], [-10.93, 5.63, 14.77], [-10.91, 1.42, 15.33], [-8.94, 3.4, 16.09], [-8.95, 0.29, 17.38], [-10.92, 5.0, 17.12], [-4.97, 0.66, 6.66], [-6.96, 5.58, 7.46], [-6.96, 1.85, 7.26], [-4.97, 3.59, 8.04], [-4.97, 0.11, 9.19], [-6.96, 4.82, 9.77], [-6.96, 2.22, 9.9], [-4.97, 4.27, 11.1], [-4.97, 1.73, 11.48], [-6.93, 6.52, 11.94], [-6.95, 3.11, 13.03], [-4.92, 5.06, 13.49], [-4.91, 1.01, 13.92], [-6.97, 5.61, 14.73], [-6.97, 1.4, 15.31], [-5.0, 3.46, 16.01], [-4.97, 0.16, 17.91], [-6.97, 5.04, 17.1], [-0.99, 0.66, 6.66], [-2.98, 5.58, 7.46], [-2.98, 1.85, 7.26], [-0.99, 3.59, 8.04], [-1.0, 0.11, 9.19], [-2.98, 4.82, 9.77], [-2.98, 2.22, 9.9], [-0.99, 4.27, 11.1], [-0.99, 1.73, 11.48], [-2.98, 6.5, 11.96], [-2.98, 3.09, 13.09], [-0.99, 5.05, 13.48], [-0.99, 0.96, 13.85], [-2.95, 5.67, 14.92], [-2.88, 1.44, 15.49], [-0.99, 3.45, 15.76], [-1.0, 0.0, 17.32], [-2.95, 4.73, 17.26], [-12.93, 0.66, 6.66], [-14.91, 5.58, 7.46], [-14.92, 1.85, 7.26], [-12.93, 3.59, 8.04], [-12.93, 0.11, 9.19], [-14.92, 4.82, 9.77], [-14.91, 2.22, 9.9], [-12.92, 4.27, 11.1], [-12.93, 1.73, 11.48], [-14.91, 6.5, 11.96], [-14.92, 3.09, 13.09], [-12.97, 5.06, 13.5], [-12.98, 1.01, 13.93], [-14.95, 5.67, 14.92], [-15.02, 1.44, 15.5], [-12.91, 3.45, 16.02], [-12.92, 0.15, 17.91], [-14.96, 4.74, 17.26], [-6.35, 1.41, 33.56], [-9.0, 1.3, 33.66], [-9.0, 3.97, 33.42], [-6.35, 4.0, 33.24], [-7.68, 6.17, 32.17], [-5.02, 6.17, 32.17], [-3.7, 0.82, 31.92], [-4.89, 4.16, 31.96], [-7.81, 4.16, 31.96], [-5.05, 2.25, 31.65], [-7.65, 2.25, 31.65], [-6.35, 4.41, 30.76], [-3.69, 4.38, 30.46], [-3.69, 0.7, 30.1], [-6.35, 0.22, 30.01], [-3.7, 2.72, 28.49], [-6.35, 2.18, 28.42], [-6.35, 5.43, 28.05], [-3.7, 5.39, 27.8], [-5.04, 0.76, 26.62], [-7.66, 0.76, 26.61], [-6.35, 2.14, 26.55], [-7.56, 5.48, 26.55], [-5.14, 5.48, 26.55], [-7.67, 3.53, 26.49], [-5.04, 3.52, 26.49], [-9.0, 5.58, 25.3], [-6.35, 5.54, 25.05], [-6.35, 2.12, 24.68], [-9.0, 1.57, 24.61], [-6.32, 4.2, 23.12], [-8.97, 3.59, 23.22], [-8.95, 6.6, 22.43], [-6.29, 6.61, 22.24], [-7.67, 2.02, 21.1], [-4.98, 2.11, 21.11], [-3.67, 3.49, 21.4], [-4.86, 0.14, 20.97], [-7.73, 0.03, 20.95], [-4.95, 4.76, 20.74], [-7.63, 4.67, 20.86], [-6.28, 0.33, 19.43], [-3.63, 0.32, 19.33], [-5.1, 2.1, 17.45], [-6.41, 3.06, 19.39], [-11.65, 1.41, 33.56], [-14.3, 1.3, 33.66], [-14.3, 3.97, 33.42], [-11.65, 4.0, 33.24], [-12.98, 6.17, 32.17], [-10.32, 6.17, 32.17], [-9.0, 0.82, 31.92], [-10.19, 4.16, 31.96], [-13.11, 4.16, 31.96], [-10.35, 2.25, 31.65], [-12.95, 2.25, 31.65], [-11.65, 4.41, 30.76], [-9.0, 4.38, 30.46], [-9.0, 0.7, 30.1], [-11.65, 0.22, 30.01], [-9.0, 2.72, 28.49], [-11.66, 2.18, 28.42], [-11.65, 5.43, 28.05], [-9.0, 5.39, 27.8], [-10.35, 0.76, 26.62], [-12.96, 0.76, 26.61], [-11.66, 2.14, 26.55], [-12.86, 5.48, 26.55], [-10.45, 5.48, 26.55], [-12.97, 3.53, 26.49], [-10.34, 3.52, 26.49], [-14.31, 5.58, 25.3], [-11.65, 5.54, 25.05], [-11.65, 2.12, 24.68], [-14.31, 1.57, 24.61], [-11.62, 4.19, 23.12], [-14.3, 3.63, 23.18], [-14.31, 0.06, 22.44], [-11.61, 6.61, 22.25], [-12.93, 2.11, 21.14], [-10.24, 2.0, 21.11], [-8.95, 3.38, 21.47], [-10.17, 0.02, 20.95], [-13.04, 0.14, 21.0], [-10.27, 4.67, 20.86], [-12.95, 4.75, 20.78], [-11.62, 0.32, 19.44], [-8.96, 0.04, 19.33], [-8.88, 2.3, 17.72], [-11.52, 3.05, 19.41], [-1.05, 1.41, 33.56], [-3.69, 1.3, 33.66], [-3.7, 3.97, 33.42], [-1.05, 4.0, 33.24], [-2.37, 6.17, 32.17], [-15.63, 6.17, 32.17], [-14.31, 0.82, 31.92], [-15.49, 4.16, 31.96], [-2.51, 4.16, 31.96], [-15.65, 2.25, 31.65], [-2.35, 2.25, 31.65], [-1.04, 4.41, 30.76], [-14.3, 4.38, 30.46], [-14.3, 0.7, 30.1], [-1.05, 0.22, 30.01], [-14.31, 2.72, 28.49], [-1.05, 2.18, 28.42], [-1.05, 5.43, 28.05], [-14.31, 5.39, 27.8], [-15.65, 0.76, 26.62], [-2.36, 0.76, 26.61], [-1.05, 2.14, 26.55], [-2.26, 5.48, 26.55], [-15.75, 5.48, 26.55], [-2.36, 3.53, 26.49], [-15.64, 3.52, 26.49], [-3.7, 5.58, 25.3], [-1.05, 5.54, 25.05], [-1.05, 2.12, 24.68], [-3.7, 1.57, 24.61], [-1.02, 4.28, 23.09], [-3.66, 3.63, 23.16], [-3.6, 0.06, 22.43], [-1.0, 0.04, 22.18], [-2.37, 2.16, 21.0], [-15.53, 2.14, 20.98], [-14.25, 3.48, 21.42], [-15.48, 0.15, 20.91], [-2.42, 0.16, 20.91], [-15.56, 4.8, 20.83], [-2.35, 4.81, 20.83], [-0.99, 0.33, 19.25], [-14.25, 0.3, 19.34], [-12.8, 2.08, 17.46], [-0.99, 3.3, 19.43]], "relaxed_positions_A": [[-8.95, 0.66, 6.66], [-10.94, 5.58, 7.46], [-10.94, 1.85, 7.26], [-8.95, 3.59, 8.04], [-8.95, 0.11, 9.19], [-10.94, 4.82, 9.77], [-10.93, 2.22, 9.9], [-8.95, 4.27, 11.1], [-8.95, 1.73, 11.48], [-10.97, 6.5, 11.95], [-10.97, 3.1, 13.03], [-8.95, 4.99, 13.5], [-8.95, 0.95, 13.85], [-10.92, 5.66, 14.75], [-10.89, 1.41, 15.35], [-8.95, 3.36, 16.15], [-8.95, 0.31, 17.34], [-10.88, 5.0, 17.13], [-4.97, 0.66, 6.66], [-6.96, 5.58, 7.46], [-6.96, 1.85, 7.26], [-4.97, 3.59, 8.04], [-4.97, 0.11, 9.19], [-6.96, 4.82, 9.77], [-6.96, 2.22, 9.9], [-4.97, 4.27, 11.1], [-4.97, 1.73, 11.48], [-6.92, 6.5, 11.95], [-6.92, 3.1, 13.03], [-4.93, 5.06, 13.53], [-4.91, 1.08, 13.94], [-6.98, 5.66, 14.75], [-7.01, 1.41, 15.35], [-5.03, 3.46, 16.02], [-5.08, 0.11, 17.93], [-7.03, 5.0, 17.13], [-0.99, 0.66, 6.66], [-2.98, 5.58, 7.46], [-2.98, 1.85, 7.26], [-0.99, 3.59, 8.04], [-1.0, 0.11, 9.19], [-2.98, 4.82, 9.77], [-2.98, 2.22, 9.9], [-0.99, 4.27, 11.1], [-0.99, 1.73, 11.48], [-3.0, 6.49, 11.97], [-2.98, 3.09, 13.1], [-0.99, 5.05, 13.5], [-0.99, 0.95, 13.85], [-2.96, 5.74, 14.9], [-2.84, 1.48, 15.52], [-0.99, 3.51, 15.77], [-1.0, 0.0, 17.31], [-2.99, 4.77, 17.19], [-12.93, 0.66, 6.66], [-14.91, 5.58, 7.46], [-14.92, 1.85, 7.26], [-12.93, 3.59, 8.04], [-12.93, 0.11, 9.19], [-14.92, 4.82, 9.77], [-14.91, 2.22, 9.9], [-12.92, 4.27, 11.1], [-12.93, 1.73, 11.48], [-14.9, 6.49, 11.97], [-14.92, 3.09, 13.1], [-12.97, 5.06, 13.53], [-12.99, 1.08, 13.94], [-14.94, 5.74, 14.9], [-15.06, 1.48, 15.52], [-12.87, 3.46, 16.02], [-12.83, 0.11, 17.93], [-14.91, 4.76, 17.19], [-6.3, 1.34, 33.55], [-8.95, 1.23, 33.65], [-8.95, 3.9, 33.41], [-6.3, 3.93, 33.22], [-7.63, 6.1, 32.16], [-4.97, 6.1, 32.15], [-3.65, 0.75, 31.9], [-4.84, 4.09, 31.95], [-7.76, 4.09, 31.95], [-5.0, 2.18, 31.63], [-7.6, 2.18, 31.63], [-6.3, 4.34, 30.74], [-3.64, 4.31, 30.45], [-3.64, 0.63, 30.08], [-6.3, 0.15, 30.0], [-3.65, 2.65, 28.48], [-6.3, 2.11, 28.41], [-6.3, 5.36, 28.04], [-3.65, 5.32, 27.79], [-5.0, 0.69, 26.6], [-7.61, 0.69, 26.6], [-6.3, 2.07, 26.54], [-7.51, 5.41, 26.54], [-5.09, 5.41, 26.54], [-7.62, 3.46, 26.47], [-4.99, 3.45, 26.47], [-8.95, 5.51, 25.29], [-6.3, 5.47, 25.04], [-6.3, 2.05, 24.66], [-8.96, 1.5, 24.6], [-6.27, 4.1, 23.09], [-8.96, 3.57, 23.26], [-8.95, 6.59, 22.47], [-6.28, 6.53, 22.21], [-7.67, 1.99, 21.14], [-4.99, 2.06, 21.14], [-3.65, 3.45, 21.38], [-4.83, 0.12, 21.0], [-7.77, -0.01, 20.96], [-4.92, 4.67, 20.71], [-7.64, 4.61, 20.88], [-6.28, 0.25, 19.51], [-3.68, 0.2, 19.36], [-5.13, 2.04, 17.47], [-6.41, 3.04, 19.41], [-11.6, 1.34, 33.55], [-14.25, 1.23, 33.65], [-14.25, 3.9, 33.41], [-11.6, 3.93, 33.22], [-12.93, 6.1, 32.16], [-10.27, 6.1, 32.15], [-8.95, 0.75, 31.9], [-10.14, 4.09, 31.95], [-13.06, 4.09, 31.95], [-10.3, 2.18, 31.63], [-12.9, 2.18, 31.63], [-11.6, 4.34, 30.74], [-8.95, 4.31, 30.45], [-8.95, 0.63, 30.08], [-11.6, 0.15, 30.0], [-8.96, 2.65, 28.48], [-11.61, 2.11, 28.41], [-11.6, 5.36, 28.04], [-8.95, 5.32, 27.79], [-10.3, 0.69, 26.6], [-12.91, 0.69, 26.6], [-11.61, 2.07, 26.54], [-12.81, 5.41, 26.54], [-10.4, 5.41, 26.54], [-12.92, 3.46, 26.47], [-10.29, 3.45, 26.47], [-14.26, 5.51, 25.29], [-11.6, 5.47, 25.04], [-11.61, 2.05, 24.66], [-14.26, 1.5, 24.6], [-11.64, 4.1, 23.09], [-14.34, 3.56, 23.14], [-14.34, 0.07, 22.46], [-11.63, 6.53, 22.22], [-12.92, 2.07, 21.14], [-10.24, 1.99, 21.13], [-8.95, 3.35, 21.52], [-10.14, -0.01, 20.96], [-13.08, 0.12, 21.0], [-10.27, 4.61, 20.88], [-12.99, 4.67, 20.71], [-11.62, 0.25, 19.51], [-8.95, 0.01, 19.4], [-8.94, 2.27, 17.83], [-11.5, 3.05, 19.42], [-1.0, 1.34, 33.55], [-3.64, 1.23, 33.65], [-3.65, 3.9, 33.41], [-1.0, 3.93, 33.22], [-2.32, 6.1, 32.16], [-15.58, 6.1, 32.15], [-14.26, 0.75, 31.9], [-15.44, 4.09, 31.95], [-2.46, 4.09, 31.95], [-15.6, 2.18, 31.63], [-2.3, 2.18, 31.63], [-1.0, 4.34, 30.74], [-14.25, 4.31, 30.45], [-14.25, 0.63, 30.08], [-1.0, 0.15, 30.0], [-14.26, 2.65, 28.48], [-1.0, 2.11, 28.41], [-1.0, 5.36, 28.04], [-14.26, 5.32, 27.79], [-15.6, 0.69, 26.6], [-2.31, 0.69, 26.6], [-1.0, 2.07, 26.54], [-2.21, 5.41, 26.54], [-15.7, 5.41, 26.54], [-2.31, 3.46, 26.47], [-15.59, 3.45, 26.47], [-3.65, 5.51, 25.29], [-1.0, 5.47, 25.04], [-1.0, 2.05, 24.66], [-3.65, 1.5, 24.6], [-1.0, 4.28, 23.05], [-3.58, 3.56, 23.14], [-3.57, 0.07, 22.46], [-1.0, 0.19, 22.09], [-2.42, 2.18, 20.75], [-15.49, 2.18, 20.75], [-14.26, 3.45, 21.39], [-15.45, 0.13, 20.87], [-2.45, 0.13, 20.87], [-15.58, 4.81, 20.89], [-2.33, 4.81, 20.88], [-1.0, 0.2, 19.28], [-14.22, 0.2, 19.36], [-12.78, 2.04, 17.47], [-1.0, 3.47, 19.38]], "largest_force_eV_per_A": 0.027}, "notes_on_the_results": {"warnings": ["The joined cell has rearranged, moving an atom of O in Sr₂Ru₃O₁₀ by 2.7 Å, and another search could end elsewhere.", "The crystals have begun to react or mix, and the values include that. These atoms have lost at least half of their shortest bonds to their own crystal, and are bonded to the other: 3 O of Sr₂Ru₃O₁₀ (from Ru to Zr)."]}, "run_times": ["structure search with the learned potential PET-MAD and D3 (207 atoms): 792 s on 16 vCPUs (AMD EPYC).", "r²SCAN+rVV10 relaxation of a slab in our DFT code, 5 runs (72 to 207 atoms): 141 to 2,181 s each on 16 vCPUs (AMD EPYC).", "r²SCAN+rVV10 single point of a slab in our DFT code, 2 runs (207 atoms): 265 to 290 s each on 60 vCPUs (AMD EPYC).", "r²SCAN+rVV10 single point of a slab in our DFT code, 3 runs (72 to 135 atoms): 81 to 205 s each on 16 vCPUs (AMD EPYC, Intel Xeon)."]}